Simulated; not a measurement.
{"material": "amorphous SiO₂/largely crystalline HfO₂ with an oxide layer of 50% Ga and 50% Sn", "family": "dipole layers between amorphous silica and largely crystalline hafnia", "design": {"dopant": "Sn", "codopant": "Ga", "share": 50}, "added_cations_1e14_per_cm2": {"Ga": 3.63, "Sn": 3.63}, "method": "Learned potentials made this structure. NEP89 quenched the two films, and PET-MAD relaxed them, and then, with every mass set to 25 u, melted the middle of the stack at 5000 K, held it at 3200 K for 4.5 ps, cooled it to 1400 K in 9 ps and then to 100 K, and relaxed it. r²SCAN at 500 eV (PAW, Γ point, dipole correction) then relaxed it for up to 12 steps, towards 0.12 eV/Å. Atoms tagged 0 stayed where the potentials put them, and those tagged 2 moved as one body. The undoped stacks' and crystalline oxides' values were calculated beforehand in the DFT code, with the same PAW files. A threshold shift is the vacuum step of a blank, which is the same stack with a layer of HfO₂, less this stack's.", "check_against_measurements": "This method missed its check: for six elements, differences between mean shifts were 0.32 V off, where 0.25 was allowed and predicting no change gives 0.44. That supports a large change's direction, and not its size. The other quantities are unchecked. No measured shift was compared for Ga. No measured shift was compared for Sn.", "limits": "There is no silicon channel, gate metal or fixed charge, and the layer was put at the interface by hand. The potentials have no explicit long-range electrostatics. PET-MAD's energies favour large dipoles more than r²SCAN's do, so it probably exaggerates differences between layers. The slab's free faces can set its gap. The melt's height is fixed by an assumed volume for each oxide, which the added thickness mostly repeats.", "note": "This is one small glass. Its step scatters from glass to glass by 0.6 to 1.2 V, depending on the layer, so only the mean of many is a prediction. A state's shares are as the DFT code divides it among the atoms, and another division would give other shares.", "zero_of_the_shifts": "The blank only adds HfO₂ to HfO₂, which should shift nothing, yet its vacuum step lies 0.26 ± 0.05 V from that of the stack with no layer, for an unknown cause. So the zero of these shifts is unsure by about that much, and those from the blank were mostly more negative than the measured ones.", "threshold_shift_of_all_cells_V": {"mean": 0.035, "standard_error": 0.071, "cells": 122, "mean_from_the_stack_with_no_layer": 0.296}, "r2SCAN": {"vacuum_step_hafnia_less_silica_eV": -0.738, "slab_gap_eV": 2.654, "highest_filled_state_shares": {"Si": 0.0, "O": 0.95, "Hf": 0.05, "Sn": 0.0, "Ga": 0.0}, "lowest_empty_state_shares": {"Si": 0.07, "O": 0.54, "Hf": 0.0, "Sn": 0.37, "Ga": 0.01}, "threshold_shift_V": -0.889, "largest_force_left_eV_per_angstrom": 0.093, "dopants": {"Ga": {"effective_coordination_number": 3.97, "oxygen_bond_angstrom": 1.859, "share_of_its_oxygens_on_Si": 0.57, "share_of_its_oxygens_on_Hf": 0.43}, "Sn": {"effective_coordination_number": 5.08, "oxygen_bond_angstrom": 2.02, "share_of_its_oxygens_on_Si": 0.33, "share_of_its_oxygens_on_Hf": 0.67}}, "Si_O_Si_bridges": 41, "oxygens_on_one_Si": 14, "O_O_bonds": 0}, "structure_from_the_learned_potentials": {"cell_angstrom": [10.5, 10.5, 29.0], "elements": "Si Si O O Si O O Si O Si Si Si O O O O Si Si O O O O Si O O O O O Si O Si O O O O O Si O Si O Si O O O O O O O O O Si O Si Si Si Si O Si O O O O O Si Si O O O O O O Si O O O O O O Hf O O O O O Hf O O Hf O Hf O O Hf O O O Hf Hf O Hf Hf O O Hf O O O O Hf Hf O Hf Hf Hf O O O O Hf O O O O O O O Hf O Hf Hf O O Hf O O O O Hf Hf Hf O Hf O O Sn Ga Sn Sn Ga O O O O Sn O Ga O O Ga O O O O O O O", "tags": "1001111011100101110100101010010110101001110001111110100011100001001110101122122121122222211111211212222112122221212111122211111121222121212111221111111111111111111111", "positions_angstrom": [[6.558, 6.359, 14.676], [10.06, 7.42, 6.304], [2.42, 7.739, 7.442], [3.708, 7.922, 9.68], [0.627, 0.066, 13.797], [0.627, 3.518, 9.422], [6.6, 6.287, 9.804], [6.4, 3.985, 6.85], [5.777, 9.731, 10.419], [2.431, 1.432, 12.022], [7.826, 2.681, 11.533], [7.18, 6.887, 5.997], [9.618, 8.591, 7.356], [4.698, 7.4, 12.148], [2.889, 2.609, 8.366], [0.496, 9.457, 9.76], [10.185, 4.203, 10.533], [7.507, 4.948, 9.563], [6.654, 5.325, 5.908], [0.569, 5.081, 11.597], [2.307, 5.9, 5.646], [6.117, 7.909, 5.267], [4.302, 3.548, 11.445], [0.992, 3.598, 6.84], [4.291, 4.191, 9.969], [8.722, 7.001, 5.438], [1.261, 7.657, 11.44], [6.251, 1.048, 8.414], [8.091, 9.01, 7.72], [6.721, 7.59, 15.743], [3.432, 8.661, 8.292], [2.022, 0.814, 10.598], [1.339, 1.388, 13.204], [0.709, 1.144, 8.288], [7.048, 3.86, 10.687], [4.889, 4.062, 7.42], [1.102, 6.368, 12.377], [2.571, 5.163, 8.121], [4.986, 8.916, 5.892], [2.519, 6.128, 13.152], [1.518, 0.105, 9.235], [0.099, 9.813, 12.447], [0.806, 8.001, 5.4], [0.138, 6.085, 7.065], [6.625, 2.439, 6.269], [7.562, 2.725, 13.126], [7.581, 1.261, 10.738], [9.172, 8.037, 11.282], [9.417, 3.028, 11.335], [9.095, 5.205, 9.847], [4.136, 6.167, 12.966], [2.778, 10.134, 8.285], [0.108, 8.79, 11.179], [1.266, 2.675, 8.175], [3.678, 4.028, 8.486], [6.469, 0.862, 6.789], [4.656, 9.448, 14.837], [5.1, 1.199, 12.978], [6.297, 0.148, 13.026], [7.447, 4.266, 8.049], [7.717, 10.283, 6.733], [4.834, 8.659, 7.498], [3.55, 8.438, 5.205], [6.87, 0.227, 9.723], [1.484, 5.181, 6.895], [7.299, 7.582, 7.483], [2.818, 2.991, 11.795], [7.956, 9.616, 9.195], [10.157, 0.534, 14.963], [5.354, 0.035, 5.864], [3.655, 0.56, 12.638], [2.321, 7.546, 5.827], [2.668, 5.789, 18.062], [10.065, 8.266, 16.411], [3.662, 4.306, 23.744], [6.107, 7.8, 23.791], [4.319, 7.976, 17.093], [6.427, 6.049, 21.979], [7.544, 0.801, 22.259], [8.496, 9.016, 14.213], [3.706, 6.045, 21.783], [7.809, 0.879, 20.032], [2.38, 7.454, 19.992], [8.96, 9.548, 21.782], [7.544, 4.3, 22.265], [8.914, 7.801, 23.74], [3.661, 0.801, 23.734], [2.295, 7.798, 22.261], [6.102, 0.796, 23.784], [1.245, 4.238, 18.61], [2.84, 2.778, 18.065], [9.146, 0.077, 17.772], [8.833, 9.551, 19.6], [3.069, 0.791, 16.426], [8.908, 0.803, 23.736], [8.09, 2.744, 18.22], [3.148, 9.333, 16.016], [10.208, 6.048, 23.368], [7.88, 7.763, 20.14], [2.295, 4.3, 22.265], [4.96, 9.546, 23.363], [6.426, 2.551, 21.977], [1.18, 9.549, 21.981], [4.201, 2.433, 16.426], [0.119, 5.864, 18.147], [6.106, 4.296, 23.795], [0.334, 2.516, 18.099], [8.954, 2.554, 21.783], [4.958, 6.047, 23.371], [2.292, 0.8, 22.264], [3.705, 2.556, 21.785], [9.111, 6.1, 19.654], [7.547, 7.798, 22.265], [3.986, 2.554, 19.731], [1.176, 6.048, 21.974], [10.483, 0.626, 19.855], [2.571, 4.228, 20.17], [6.936, 9.476, 18.356], [6.749, 4.332, 18.322], [8.912, 4.306, 23.741], [3.708, 9.546, 21.779], [1.175, 2.549, 21.974], [2.651, 0.998, 20.032], [6.295, 2.781, 16.481], [10.231, 8.051, 19.404], [5.299, 7.326, 19.631], [1.492, 0.866, 18.45], [10.286, 4.208, 20.005], [10.207, 9.548, 23.37], [3.902, 6.045, 19.746], [0.857, 7.796, 23.791], [0.851, 0.8, 23.792], [4.957, 2.549, 23.37], [5.22, 1.66, 18.383], [0.855, 4.296, 23.791], [7.728, 4.504, 20.112], [3.664, 7.799, 23.733], [1.302, 7.58, 18.292], [10.206, 2.549, 23.368], [6.276, 7.613, 17.99], [7.17, 6.825, 13.25], [7.119, 0.975, 17.794], [6.431, 9.547, 21.971], [8.954, 6.051, 21.782], [6.578, 9.446, 14.576], [0.628, 7.797, 15.054], [5.504, 7.785, 10.416], [3.761, 6.039, 16.348], [8.756, 7.682, 12.996], [7.024, 4.9, 15.077], [5.397, 5.636, 17.411], [10.495, 6.823, 13.587], [4.683, 4.742, 12.466], [9.38, 2.37, 19.742], [7.763, 6.09, 18.098], [9.209, 9.896, 16.025], [3.49, 4.149, 15.806], [1.788, 9.483, 17.746], [6.672, 3.152, 14.64], [1.601, 9.377, 14.505], [5.278, 2.283, 11.734], [7.352, 0.192, 15.92], [2.131, 7.281, 15.993], [5.03, 2.121, 14.37], [5.124, 4.247, 19.575], [4.828, 6.334, 14.488]]}, "structure_after_r2SCAN": {"cell_angstrom": [10.5, 10.5, 29.0], "elements": "Si Si O O Si O O Si O Si Si Si O O O O Si Si O O O O Si O O O O O Si O Si O O O O O Si O Si O Si O O O O O O O O O Si O Si Si Si Si O Si O O O O O Si Si O O O O O O Si O O O O O O Hf O O O O O Hf O O Hf O Hf O O Hf O O O Hf Hf O Hf Hf O O Hf O O O O Hf Hf O Hf Hf Hf O O O O Hf O O O O O O O Hf O Hf Hf O O Hf O O O O Hf Hf Hf O Hf O O Sn Ga Sn Sn Ga O O O O Sn O Ga O O Ga O O O O O O O", "tags": "1001111011100101110100101010010110101001110001111110100011100001001110101122122121122222211111211212222112122221212111122211111121222121212111221111111111111111111111", "positions_angstrom": [[6.634, 6.162, 14.63], [10.06, 7.42, 6.304], [2.42, 7.739, 7.442], [3.72, 7.901, 9.67], [0.684, -0.115, 13.759], [0.614, 3.503, 9.4], [6.595, 6.253, 9.776], [6.4, 3.985, 6.85], [5.758, 9.721, 10.362], [2.462, 1.321, 12.014], [7.845, 2.636, 11.515], [7.18, 6.887, 5.997], [9.618, 8.591, 7.356], [4.831, 7.321, 12.132], [2.889, 2.609, 8.366], [0.502, 9.403, 9.706], [10.189, 4.17, 10.522], [7.513, 4.921, 9.569], [6.654, 5.325, 5.908], [0.654, 5.003, 11.529], [2.307, 5.9, 5.646], [6.117, 7.909, 5.267], [4.334, 3.437, 11.422], [0.992, 3.598, 6.84], [4.28, 4.147, 9.972], [8.722, 7.001, 5.438], [1.305, 7.585, 11.348], [6.251, 1.048, 8.414], [8.091, 9.01, 7.72], [6.788, 7.404, 15.673], [3.432, 8.661, 8.292], [1.974, 0.791, 10.586], [1.426, 1.225, 13.24], [0.709, 1.144, 8.288], [7.06, 3.816, 10.676], [4.889, 4.062, 7.42], [1.184, 6.297, 12.288], [2.571, 5.163, 8.121], [4.986, 8.916, 5.892], [2.612, 6.062, 13.036], [1.499, 0.084, 9.22], [0.133, 9.715, 12.38], [0.806, 8.001, 5.4], [0.138, 6.085, 7.065], [6.625, 2.439, 6.269], [7.564, 2.614, 13.098], [7.627, 1.224, 10.707], [9.203, 7.93, 11.209], [9.431, 3.006, 11.339], [9.098, 5.182, 9.858], [4.233, 6.065, 12.902], [2.778, 10.134, 8.285], [0.127, 8.699, 11.113], [1.266, 2.675, 8.175], [3.678, 4.028, 8.486], [6.469, 0.862, 6.789], [4.685, 9.276, 14.762], [5.146, 1.03, 12.867], [6.338, -0.028, 12.934], [7.447, 4.266, 8.049], [7.717, 10.283, 6.733], [4.834, 8.659, 7.498], [3.55, 8.438, 5.205], [6.875, 0.215, 9.708], [1.484, 5.181, 6.895], [7.299, 7.582, 7.483], [2.865, 2.882, 11.827], [7.962, 9.599, 9.196], [10.2, 0.312, 14.925], [5.354, 0.035, 5.864], [3.703, 0.401, 12.506], [2.321, 7.546, 5.827], [2.694, 5.492, 17.933], [10.051, 8.006, 16.294], [3.691, 3.974, 23.599], [6.136, 7.468, 23.647], [4.356, 7.722, 16.993], [6.456, 5.717, 21.835], [7.572, 0.469, 22.114], [8.5, 8.838, 14.093], [3.735, 5.713, 21.638], [7.833, 0.573, 19.896], [2.424, 7.122, 19.872], [8.989, 9.216, 21.638], [7.573, 3.968, 22.121], [8.943, 7.469, 23.595], [3.69, 0.469, 23.59], [2.324, 7.466, 22.116], [6.131, 0.464, 23.64], [1.271, 3.933, 18.467], [2.862, 2.51, 17.923], [9.2, -0.224, 17.68], [8.88, 9.233, 19.473], [3.024, 0.528, 16.314], [8.937, 0.471, 23.591], [8.114, 2.428, 18.089], [3.175, 9.071, 15.939], [10.237, 5.716, 23.224], [7.897, 7.439, 19.974], [2.324, 3.968, 22.121], [4.989, 9.214, 23.218], [6.454, 2.219, 21.832], [1.209, 9.217, 21.836], [4.174, 2.168, 16.307], [0.147, 5.569, 18.021], [6.135, 3.964, 23.65], [0.352, 2.219, 17.96], [8.983, 2.222, 21.638], [4.986, 5.715, 23.226], [2.321, 0.468, 22.119], [3.734, 2.224, 21.64], [9.14, 5.785, 19.513], [7.576, 7.466, 22.12], [3.994, 2.229, 19.596], [1.205, 5.716, 21.829], [10.514, 0.335, 19.752], [2.598, 3.904, 20.027], [6.99, 9.182, 18.255], [6.775, 4.04, 18.163], [8.941, 3.974, 23.596], [3.737, 9.214, 21.634], [1.204, 2.217, 21.829], [2.664, 0.683, 19.871], [6.249, 2.586, 16.435], [10.271, 7.738, 19.304], [5.312, 7.042, 19.552], [1.494, 0.56, 18.306], [10.322, 3.891, 19.869], [10.236, 9.216, 23.225], [3.956, 5.71, 19.608], [0.886, 7.464, 23.646], [0.88, 0.468, 23.648], [4.986, 2.217, 23.225], [5.188, 1.272, 18.24], [0.884, 3.964, 23.646], [7.764, 4.179, 19.954], [3.693, 7.467, 23.589], [1.339, 7.278, 18.201], [10.235, 2.217, 23.223], [6.324, 7.33, 17.939], [7.287, 6.524, 13.196], [7.105, 0.678, 17.742], [6.46, 9.215, 21.827], [8.983, 5.719, 21.638], [6.597, 9.264, 14.491], [0.663, 7.588, 14.981], [5.525, 7.773, 10.374], [3.795, 5.794, 16.244], [8.798, 7.487, 12.908], [7.03, 4.701, 15.101], [5.395, 5.401, 17.348], [10.55, 6.686, 13.476], [4.758, 4.626, 12.426], [9.413, 2.066, 19.604], [7.797, 5.786, 17.956], [9.222, 9.653, 15.933], [3.543, 3.916, 15.669], [1.806, 9.173, 17.636], [6.665, 2.973, 14.618], [1.639, 9.156, 14.413], [5.31, 2.158, 11.652], [7.37, -0.017, 15.844], [2.169, 7.027, 15.875], [5.06, 1.91, 14.278], [5.155, 3.9, 19.408], [4.901, 6.174, 14.427]]}, "run_times": ["melt and quench of 2 cells with the learned potential PET-MAD, 64 runs (166 atoms): 2,485 to 5,979 s each on 4 vCPUs (AMD EPYC, Intel Xeon).", "r²SCAN relaxation, 128 runs (166 atoms): 150 to 1,558 s each on 16 vCPUs (AMD EPYC, Intel Xeon).", "HSE06 single point, 4 runs (166 atoms): 434 to 637 s each on 16 vCPUs (AMD EPYC)."]}